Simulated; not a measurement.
{"fragment": "TaH", "formula": "TaH", "face": "ε-TaN(10-11)", "about": "Part of a network of reactions for the thermal atomic layer deposition of TaN on itself. The slab was cut from the crystal at rev-vdW-DF2's lattice (a = 5.210, c = 2.913 Å), and is 9.2 Å thick, with its lowest 58% of atoms held and N outermost. In rev-vdW-DF2 it had the lowest surface energy of 12 endings with the film's own formula, of 4 low-index faces that aren't polar, each in its smallest cell. In rev-vdW-DF2's tests of this slab with Cl, CO and an adatom, a finer k-mesh than the energies' moved an energy of adsorption by up to 0.02 eV (0.7%), a wider cell (where the site was the same) by 0.006 eV (0.3%), and more held layers by 0.03 eV (1.1%), where the percentages are of those energies' mean size. Vibrations are taken on a rigid slab, so by the reduced mass the stretch of a bond to one of its N, other than H's, can be a quarter or more too low. The film is taken to be this form of the crystal, though it may grow in another, or be amorphous.", "method": "Plane-wave PAW DFT. rev-vdW-DF2 made the structures and vibrations, from starts that learned potentials proposed, and r²SCAN+rVV10, optB88-vdW and RPBE are single points on those structures. optB88-vdW is close kin to rev-vdW-DF2, so their agreement shows little, and RPBE has no dispersion, so it binds large fragments too weakly. A star marks what is adsorbed. Each fragment is alone in its cell on a clean face, where a film that grows is crowded and rough. Energies are electronic, with no zero-point energy unless they say so. The slab is Ta48N48, with its lowest 56 atoms held, in a cell of 1.12 nm² by 25 Å, with a dipole correction. Its k-mesh is 2×2 shifted for structures and 3×3 shifted for energies, which are extrapolated from a Gaussian smearing of 0.2 eV. Each energy had a search for lower electronic states. rev-vdW-DF2's also tested for a magnet, and the other methods have spin only where it found one. Free molecules and solids were relaxed in rev-vdW-DF2 too, in cells and meshes of their own, and each method has one cutoff for them and the slab. Atoms count as bonded within 1.22 times the sum of their covalent radii plus 0.1 Å, and hollows of different stacking aren't told apart. Wavenumbers are with the slab held still, so by the reduced mass the stretch of a bond to one of its atoms is too low, by up to about half where that atom is much the lighter.", "search": "The learned potential PET-MAD relaxed 32 starts, which were made by docking it at random sites. It then tried 16 changes to the lowest. Another learned potential relaxed 48 more starts. DFT relaxed 3 of the proposed structures.", "known_errors": ["Against 9 binding energies of H, O and small molecules on Ru, Rh and Ir, derived from measurements, the mean absolute error was 0.33 eV (29% of the mean size) in rev-vdW-DF2, 0.49 (43%) in r²SCAN+rVV10, 0.33 (29%) in optB88-vdW and 0.29 (25%) in RPBE. In rev-vdW-DF2, all of them were too strong. RPBE's error is mostly that of NH₃ and two alkanes, which it binds too weakly or not at all. In rev-vdW-DF2, 7 differences between them of over 0.2 eV (0.61 on average) were 25% off, and 100% had the right sign. So rev-vdW-DF2 missed our pass mark (0.2 eV and 25%, with differences under 50% off and 85% right in sign). Trends between faces are barely tested. No measured case had a halogen, a precursor or a large ligand, or was on Mo or a compound.", "In all 26 whole reactions that were checked against tabulated enthalpies (of metal halides, carbonyls and RuO₄), all four methods put the way from the gaseous precursor to the film too far uphill, by a mean 1.6 to 1.9 eV a molecule (47% to 57% of the mean size). Their spread doesn't show this error, and how it's shared among the steps is unknown.", "A random 75 early fragments were searched again, about three times as hard and from another seed. In rev-vdW-DF2 that found a state over 0.1 eV lower (3% of a mean formation energy) in 6 of them, by at most 0.8 eV. The larger ones among them had had about 50 to 65 starts on PET-MAD, where later ones have 112."], "first_starts_that_became_something_else_on_PET-MAD": {"Ta* + H*": 3}, "formation_energy_eV": {"reaction": "Ta(solid) + 0.5 H2(g) → TaH*", "rev-vdW-DF2": 0.47, "r²SCAN+rVV10": 0.53, "optB88-vdW": 0.44, "RPBE": 0.71, "range": "0.27 eV, 50% of their mean size (0.09 eV without RPBE)", "signs": "agree"}, "in_rev-vdW-DF2": {"bonded": "Ta to 2 N and 4 Ta; H to 1 Ta", "bonds_to_the_slab_Å": {"Ta1–N(s)": [1.97, 2.03], "Ta1–Ta(s)": [2.77, 2.87, 3.04, 3.35], "H2–Ta(s)": [1.93]}, "own_bonds_Å": {"Ta1–H2": 1.91}, "bader_charge_e": 0.61, "bader_charges_e": {"Ta1": 1.15, "H2": -0.55}, "work_function_eV": {"clean": 4.28, "with_it": 3.88}, "d_band_centre_of_the_bonded_atoms_when_clean_eV": 0.95, "largest_move_of_a_slab_atom_Å": 0.2, "wavenumbers_cm-1": "79 150 188 481 1230 1441", "poses_and_their_eV_above_it_on_the_structures_mesh": [["Ta to 2 N and 4 Ta; H to 1 Ta", 0.0], ["Ta to 2 N and 4 Ta; H to 1 Ta", 0.1], ["Ta to 2 N and 4 Ta", 0.35]], "structure_Å": "Ta1 0.00 0.00 0.94; H2 1.85 0.28 1.33; Ta(s) -1.64 0.21 -1.28; Ta(s) 0.36 -2.43 -0.85; Ta(s) 0.31 2.82 -0.85; N(s) 0.43 0.78 -0.89; Ta(s) 2.49 0.13 -0.48; N(s) -1.18 -1.38 0.19"}, "run_times": ["a search for a fragment's poses with the learned potential PET-MAD (98 atoms): 224 s on 16 vCPUs (Intel Xeon).", "relaxations with a learned potential, and not DFT (98 atoms): 7 s on one shared H100.", "rev-vdW-DF2 relaxation of a slab, 4 runs (96 to 98 atoms): 72 to 663 s each on 16 vCPUs (AMD EPYC, Intel Xeon).", "rev-vdW-DF2 single point on a slab, with a search for lower electronic states, 3 runs (96 to 98 atoms): 51 to 1,028 s each on 16 vCPUs (AMD EPYC, Intel Xeon).", "r²SCAN+rVV10 single point on a slab, with a search for lower electronic states, 2 runs (96 to 98 atoms): 456 to 514 s each on 16 vCPUs (Intel Xeon).", "optB88-vdW single point on a slab, with a search for lower electronic states, 2 runs (96 to 98 atoms): 78 to 169 s each on 16 vCPUs (AMD EPYC, Intel Xeon).", "RPBE single point on a slab, with a search for lower electronic states, 2 runs (96 to 98 atoms): 121 to 153 s each on 16 vCPUs (Intel Xeon).", "rev-vdW-DF2 force constants of an adsorbate by finite differences in the DFT code (98 atoms): 337 s on 16 vCPUs (Intel Xeon)."]}